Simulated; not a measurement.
{"formula": "W3Te2Se4", "space_group": "P-6m2", "property": "point defect", "of": {"defect": "Se on Te's site"}, "method": {"name": "DD-RSH-CAM supercell at one k-point, with the atoms held where r²SCAN+rVV10 left them after a search in PBEsol, and corrected for its size", "program": "VASP 6.6.1, with our DFT code for the band gap and the permittivities, and pydefect 0.10.1 for the correction"}, "notes": ["Charges from +2 to −2 were calculated, in a supercell of 81 atoms whose images lie 10.1 Å apart. There, at one mean-value k-point, away from Γ, VASP relaxed 15 defect structures with PBEsol, and then, with r²SCAN+rVV10, the best at each charge that the defect held. A relaxation stops, often at its first step in the second functional, once it is predicted to gain under 4 meV more in the first or 8 meV in the second, and that gain is counted. One that runs out of steps may have up to 50 meV left. The size correction (after Kumagai and Oba) uses a static permittivity of 6.0 to 16.1 by axis.", "An electron that might trap itself beside it wasn't sought. Only the nearest neighbours are listed, so longer bonds may be left out.", "The remaining notes are on the crystal's structure and ground state.", "Without spin–orbit coupling, a narrow gap in r²SCAN+rVV10 of a compound of Sb, Te, Hg or Tl can be too wide as well as too narrow.", "With spin–orbit coupling a gap in r²SCAN+rVV10 is usually too narrow, so it needn't be nearer the real one than the gap without."], "values": {"host_band_gap_eV": 1.13, "stable_charges": [0], "transition_levels": []}, "structure": {"cell": {"a": 3.373, "c": 20.91}, "sites": [["W", "1a", 0, 0, 0], ["W", "2h", "1/3", "2/3", 0.3295], ["Te", "2h", "1/3", "2/3", 0.0893], ["Se", "2g", 0, 0, 0.251], ["Se", "2g", 0, 0, 0.4079]], "relaxed_in": "r²SCAN+rVV10", "starting_structure": "a calculated one from the Alexandria database"}, "ground_state": {"method": "r²SCAN+rVV10", "program": "our DFT code", "energy_above_hull_meV_per_atom": 50, "magnetic_order": "none"}, "notes_on_the_results": {"notes": ["VASP then ran DD-RSH-CAM on two of the defect's structures and on the perfect cell, with the atoms held. Those are the states that were stable in r²SCAN or might become so, and the hybrid hasn't tested any other charge. The valence-band top is the perfect cell's highest level, moved by r²SCAN's step from its k-point to the true top, and the gap of 1.1 eV is DD-RSH-CAM's by our DFT code. These values leave out spin–orbit coupling, which narrows the ground state's gap by 0.24 eV. DD-RSH-CAM's share of exact exchange falls from 100% at short range to 8% at long range, which is the inverse of the crystal's electronic permittivity, and is half way between at 0.4 Å. Where a band edge is made of d levels whose shell isn't full, DD-RSH-CAM's gap can be far too wide: by 1 to 3 eV in the monoxides from MnO to NiO (Liu et al., 2020, J. Phys.: Condens. Matter 32, 015502). In our tests it is 0.7 eV too wide in TiO₂, whose shell is empty, and in LiCoO₂, whose cobalt has no moment, it is 6.5 eV where HSE06 gives 4.2.", "The defect is neutral at every Fermi level, with no level found in the gap. No positive state was found to be stable in the gap (though the crossing (+1/0) lies only 0.06 eV inside the valence band). No negative state was found to be stable in the gap.", "Counting from the valence-band top, the study from r²SCAN+rVV10's energies, in HSE06's gap of 1.1 eV, has no level in the gap.", "At a charge of 0, it has 3 W at 2.52 Å, where Te had 3 W at 2.70 Å."], "on_the_method": {"known_error": "This sort of defect wasn't checked systematically, but donors' levels deeper than 0.1 eV were 0.4 eV from measured ones on average, and anion vacancies' 0.2 eV."}}, "run_times": {"this_property": ["Our DFT code, r²SCAN DFPT permittivity and Born charges with their ground state (9 atoms, 162 k-points, further k-points of its own for the field's response): 37 s on 16 vCPUs (AMD EPYC).", "Our DFT code, RPA@r²SCAN dielectric matrix at one q-point with its ground state (9 atoms, 9 k-points, 859 empty bands, 150 eV screening cutoff): 40 s on 16 vCPUs (AMD EPYC).", "Our DFT code, DD-RSH-CAM single point (9 atoms, 128 k-points): 1.7 min on 16 vCPUs (AMD EPYC).", "Our DFT code, DD-RSH-CAM's screened stand-in single point with band energies (9 atoms, 128 k-points, bands at 3 k-points): 1.9 min on 16 vCPUs (AMD EPYC).", "Our DFT code, r²SCAN single point, 2 runs (9 atoms): 12 s (98 k-points) and 16 s (242 k-points) on 4 vCPUs (AMD EPYC).", "Our DFT code, r²SCAN single point with band energies, 2 runs (9 atoms, 98 k-points): 12 s (bands at 6 k-points) and 16 s (bands at 39 k-points) on 4 vCPUs (AMD EPYC).", "Our DFT code, HSE06 single point with band energies (9 atoms, 128 k-points, bands at 3 k-points): 1.8 min on 16 vCPUs (AMD EPYC).", "Our DFT code, r²SCAN single point with band energies (9 atoms, 162 k-points, bands at 4 k-points): 12 s on 4 vCPUs (AMD EPYC).", "Our DFT code, r²SCAN DFPT Γ-point phonons, permittivity and Born charges with their ground state (9 atoms, 242 k-points, further k-points of its own for the field's response): 75 s on 16 vCPUs (AMD EPYC).", "pydefect, finite-size charge corrections, 15 runs: 2 to 6 s each on 4 vCPUs (AMD EPYC), summing to 47 s.", "Its runs, timed or not, include those on the perfect crystal, and the semilocal search for the defect's structures."]}}